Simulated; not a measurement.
{"title": "On β-PbF₂(111), one Pb atom takes 1 acac in exchange for the surface's halide", "sort": "ligand exchange", "process": "A model of a step in thermal atomic layer etching. Materials and reagents are varied systematically, so this pair needn't be a known or workable etch.", "surface": "β-PbF₂(111). The reacting atom is one of the top Pb atoms, chosen for its low coordination. It starts with 7 F as neighbours, of which no F is terminal.", "notation": "Each energy is that of its equation's right side less the left, so it's negative where energy is released. What isn't in square brackets is a gas. acac is acetylacetonate.", "series": [{"series": "On fluorides and fluorinated surfaces, a metal atom takes 1 acac in exchange for the surface's halide", "what_changes": "the surface", "here": "β-PbF₂(111)"}, {"series": "On the (111) face of a fluorite difluoride, a metal atom takes 1 acac in exchange for the surface's halide", "what_changes": "the compound", "here": "PbF₂"}, {"series": "On β-PbF₂(111), one Pb atom takes 1 of an anionic ligand in exchange for the surface's halide", "what_changes": "the ligand", "here": "acac"}, {"series": "On β-PbF₂(111), one Pb atom takes one acac after another", "what_changes": "their number", "here": 1}], "method": {"slab": "The slab was cut from the crystal, at r²SCAN+rVV10's lattice, as a stoichiometric and nonpolar one whose ending the learned potential PET-MAD chose. Both its sides were relaxed in r²SCAN+rVV10 before its lowest atoms were held. For this record DFT relaxed all but the 18 held atoms of the slab's 81 (Pb₂₇F₅₄), in a periodic cell of 12.50 by 12.50 Å at 60° (1.35 nm²) that is 27.5 Å high.", "dft": "Plane-wave PAW DFT in our DFT code, with a cutoff of 570 eV (around which the plane waves fade out), the Γ point alone, Gaussian smearing of 0.02 eV and a dipole correction. Each gas is one molecule in a box, at the same cutoff. Structures were converged on r²SCAN+rVV10's own forces, to 0.03 eV/Å unless a doubt says otherwise, by our optimiser, in which a learned potential only chooses the next point. Each energy is then a single point with a search for lower electronic states, magnetic ones included. The values in HSE06-D3(BJ), rev-vdW-DF2, RPBE and ωB97M-V are such single points on r²SCAN+rVV10's structures, and not those methods' own minima or saddles. RPBE has no dispersion term, so can put a state that dispersion binds, as it does a large adsorbed molecule, far too high.", "search": "Each changed surface was searched with the potential PET-MAD-S 1.6, learned from r²SCAN without spin, with D3(BJ) added, in 144 to 528 relaxations from random starts, short hot dynamics, ligands placed anew and hops of anions. Only forms in which every ligand is whole and bonded to the reacting atom, and no other metal atom has moved by over 1.6 Å, were counted. Those counts include a deeper search, from new starts and with more moves of anions, for the surface without its Pb atom and 2 F. The vacancy was also searched without the limit on moves, which gained 0.1 eV at most. Molecules' shapes and spins were searched with the learned potential OrbMol-v2. DFT relaxed the lowest one or few of each, and its own lowest is given. A lower form may exist.", "crystal": "The bulk crystal is PbF₂ in the space group Fm-3m, relaxed in r²SCAN+rVV10, with a 6×6×6 mesh of k-points."}, "known_errors": ["This sort missed our check against the temperatures at which chlorosilanes and TiCl₄ begin to etch fluoride powders, which tests only an order. Over 17 cases, the energy of an atom's whole removal from one flat face in r²SCAN+rVV10 put 28 of 38 like pairs (74%) in the measured order, where the mark was 75% and chance gives 50%. Those cases rest on seven slabs, and no other ligand or sort of surface was tested.", "A search with twice the effort and another seed led DFT to a form of one of the changed surfaces over 0.1 eV lower in 11 of 46 repeated cases (by up to 1.33 eV). Those repeats were made without any deeper search. On halides, slabs with 1.5 to 2.1 times the atoms changed 12 cases' energies by 0.076 eV on average (2.1% of their mean size), and by at most 0.22. VASP, on the same structures and where it found the same total moments, changed 26 cases' energies by 0.035 eV on average (1.3% of their mean size), and by at most 0.18. A finer k-mesh changed 24 cases' energies by 0.007 eV on average (0.2% of their mean size), and by at most 0.08.", "With two or more ligands on the atom, one search alone can miss a far lower form. ", "Molecules and crystals passed our check of the changes between like cases, against measured or tabulated enthalpies, which include the vibrations that these energies lack. r²SCAN+rVV10's mean errors, with their shares of the enthalpies' mean size, were 0.17 eV (5%) for 19 sublimations of halides, 0.10 eV (9%) for 13 gaseous dimers and adducts, 0.31 eV (33%) for 9 gas reactions that each exchange two to four F for Cl (half of it from InF₃ alone) and 0.33 eV (35%) for 4 reactions that form gaseous acetylacetonates. In the first two groups its values mostly lie above the enthalpies. On r²SCAN+rVV10's structures the four shares were 4, 8, 50 and 52% in HSE06-D3(BJ); 11, 10, 39 and 46% in rev-vdW-DF2; 43, 42, 41 and 53% in RPBE; 4, 5, 35 and 24% in ωB97M-V.", "Energies are electronic ones, extrapolated to no smearing, with no zero-point, thermal or entropy terms and no spin–orbit coupling. They hold for this slab and coverage, and the slab's size wasn't varied for this case.", "These are differences between minima. No barrier was calculated, nor any decomposition of the ligands, and each gas is the one written molecule, though some would condense or form larger ones."], "doubts": ["Some of these results are doubtful; see the notes after them."], "values": [{"quantity": "energy to take up the last ligand from its acid", "definition": "[the starting surface] + Hacac → [the surface with 1 acac on its Pb atom and 1 F fewer] + HF", "eV": {"r²SCAN+rVV10": -0.12, "HSE06-D3(BJ)": 0.09, "rev-vdW-DF2": 0.45, "RPBE": 1.62, "ωB97M-V": -0.18}, "agreement": "The 4 methods with dispersion disagree on the sign, and span 0.63 eV, at least twice the size of r²SCAN+rVV10's value. RPBE, without dispersion, has the opposite sign to r²SCAN+rVV10."}, {"quantity": "energy for the atom to leave with its ligands", "definition": "[the surface with 1 acac on its Pb atom and 1 F fewer] → [the surface without its Pb atom and 2 F] + PbF(acac)", "eV": {"r²SCAN+rVV10": 2.57, "HSE06-D3(BJ)": 2.73, "rev-vdW-DF2": 2.58, "RPBE": 1.19, "ωB97M-V": 2.65}, "agreement": "The 4 methods with dispersion agree on the sign, and span 0.16 eV, or 6% of r²SCAN+rVV10's value. RPBE, without dispersion, has the same sign as r²SCAN+rVV10."}, {"quantity": "energy for the atom to leave as its plain halide", "definition": "[the starting surface] → [the surface without its Pb atom and 2 F] + PbF₂", "eV": {"r²SCAN+rVV10": 2.88, "HSE06-D3(BJ)": 3.24, "rev-vdW-DF2": 3.33, "RPBE": 2.96, "ωB97M-V": 2.92}, "agreement": "The 4 methods with dispersion agree on the sign, and span 0.45 eV, or 16% of r²SCAN+rVV10's value. RPBE, without dispersion, has the same sign as r²SCAN+rVV10."}, {"quantity": "energy of the whole removal from this site", "definition": "[the starting surface] + Hacac → [the surface without its Pb atom and 2 F] + PbF(acac) + HF", "eV": {"r²SCAN+rVV10": 2.45, "HSE06-D3(BJ)": 2.82, "rev-vdW-DF2": 3.03, "RPBE": 2.82, "ωB97M-V": 2.47}, "agreement": "The 4 methods with dispersion agree on the sign, and span 0.58 eV, or 24% of r²SCAN+rVV10's value. RPBE, without dispersion, has the same sign as r²SCAN+rVV10."}, {"quantity": "energy of the whole removal from the bulk crystal", "definition": "[one Pb atom's share of the bulk crystal] + Hacac → PbF(acac) + HF", "eV": {"r²SCAN+rVV10": 2.19, "HSE06-D3(BJ)": 2.08, "rev-vdW-DF2": 2.0, "RPBE": 1.28, "ωB97M-V": 2.1}, "agreement": "The 4 methods with dispersion agree on the sign, and span 0.19 eV, or 9% of r²SCAN+rVV10's value. RPBE, without dispersion, has the same sign as r²SCAN+rVV10."}, {"quantity": "energy to take up the last ligand from another reagent", "definition": "[the starting surface] + Sn(acac)₂ → [the surface with 1 acac on its Pb atom and 1 F fewer] + SnF(acac)", "eV": {"r²SCAN+rVV10": -0.35, "HSE06-D3(BJ)": -0.14, "rev-vdW-DF2": 0.19, "RPBE": 1.06, "ωB97M-V": -0.32}, "agreement": "The 4 methods with dispersion disagree on the sign, and span 0.54 eV, or 154% of r²SCAN+rVV10's value. RPBE, without dispersion, has the opposite sign to r²SCAN+rVV10."}, {"quantity": "energy of the whole removal from this site by that reagent", "definition": "[the starting surface] + Sn(acac)₂ → [the surface without its Pb atom and 2 F] + PbF(acac) + SnF(acac)", "eV": {"r²SCAN+rVV10": 2.22, "HSE06-D3(BJ)": 2.59, "rev-vdW-DF2": 2.77, "RPBE": 2.25, "ωB97M-V": 2.33}, "agreement": "The 4 methods with dispersion agree on the sign, and span 0.55 eV, or 25% of r²SCAN+rVV10's value. RPBE, without dispersion, has the same sign as r²SCAN+rVV10."}], "notes": ["With 1 acac, 1 of the surface's own F has gone to a new site, and that state's energy includes this, on which the methods can differ much."], "states": {"about": "All of these are r²SCAN+rVV10's, unless a key names another method. An atom's number is its place in the cell, and a bonded neighbour is any atom within about 1.3 times the sum of the covalent radii. A slab's gap and edges are those of the whole thin slab at its k-points, surface states and underside included, so they aren't the material's own. Where a molecule has no bound empty level, its LUMO is a state of its box. The dipole is the whole cell's, and is positive where its positive end is on top. Numbers differ from state to state. Positions are those of the reacting atom, its ligands and their bonded neighbours, or of the atoms around a vacancy, with the vacuum along +z.", "each": [{"state": "the starting surface", "formula": "Pb₂₇F₅₄", "bonded_neighbours_Å": {"Pb26": "F46 2.46, F64 2.48, F66 2.49, F72 2.50, F51 2.57, F37 2.57, F59 2.57"}, "bonds_that_tie_it_to_the_surface_Å": {"Pb26": [2.46, 2.48, 2.49, 2.5, 2.57, 2.57, 2.57]}, "bader_charges_e": {"Pb26": 1.61}, "gap_eV": {"r²SCAN+rVV10": 4.77, "HSE06-D3(BJ)": 5.63}, "band_edges_from_the_vacuum_eV": {"r²SCAN+rVV10": {"highest_filled": -6.68, "lowest_empty": -1.91}, "HSE06-D3(BJ)": {"highest_filled": -7.22, "lowest_empty": -1.59}}, "dipole_e_Å": 0.02, "positions_Å": "Pb26 4.16 7.22 13.39; F37 2.08 8.42 12.50; F46 4.16 7.21 10.93; F51 6.25 8.42 12.49; F59 4.17 4.81 12.49; F64 4.16 9.62 14.04; F66 2.08 6.01 14.03; F72 6.25 6.01 14.04"}, {"state": "the surface with 1 acac on its Pb atom and 1 F fewer", "formula": "Pb₂₇C₅H₇O₂F₅₃", "other_starts_relaxed_by_dft_lie_higher_by_eV": [0.0, 0.0, 0.0], "bonded_neighbours_Å": {"Pb26": "F63 2.36, F50 2.46, F65 2.46, F45 2.57, F71 2.62"}, "bonds_that_tie_it_to_the_surface_Å": {"Pb26": [2.36, 2.46, 2.46, 2.57, 2.62]}, "ligands'_bonds_to_metal_atoms_Å": ["acac: O81–Pb26 2.68, O81–Pb27 2.64, O87–Pb26 2.69"], "rise_from_its_starting_place_Å": -0.09, "bader_charges_e": {"Pb26": 1.59, "O81": -1.25, "O87": -1.26, "sum over the ligands": -0.8}, "gap_eV": {"r²SCAN+rVV10": 3.65, "HSE06-D3(BJ)": 4.45}, "band_edges_from_the_vacuum_eV": {"r²SCAN+rVV10": {"highest_filled": -5.67, "lowest_empty": -2.02}, "HSE06-D3(BJ)": {"highest_filled": -6.09, "lowest_empty": -1.64}}, "dipole_e_Å": 0.57, "positions_Å": "Pb26 4.18 7.33 13.30; F45 4.32 7.12 10.74; F50 6.24 8.43 12.54; F63 3.56 9.27 12.11; F65 2.07 6.72 12.19; F71 6.31 6.00 14.04; O81 4.58 9.49 14.84; C82 4.10 9.95 15.92; C83 4.92 11.00 16.63; C84 2.87 9.58 16.48; C85 1.94 8.69 15.90; C86 0.63 8.47 16.64; O87 2.07 8.10 14.79; H88 4.48 11.33 17.57; H89 5.04 11.87 15.97; H90 5.93 10.61 16.81; H91 2.60 10.03 17.42; H92 0.62 8.91 17.63; H93 0.43 7.40 16.71; H94 -0.19 8.90 16.05"}, {"state": "Hacac", "formula": "C₅H₈O₂", "bonded_neighbours_Å": {"H1": "O8 1.03"}, "bader_charges_e": {"H1": 0.65, "O8": -1.2}}, {"state": "HF", "formula": "HF", "bonded_neighbours_Å": {"H1": "F2 0.92"}, "bader_charges_e": {"H1": 0.72, "F2": -0.72}}, {"state": "the surface without its Pb atom and 2 F", "formula": "Pb₂₆F₅₂", "other_starts_relaxed_by_dft_lie_higher_by_eV": [0.0, 0.25, 0.3, 0.65], "bonded_neighbours_Å": {"F50": "Pb20 2.33, Pb26 2.54, Pb12 2.54", "F45": "Pb12 2.37, Pb16 2.39, Pb5 2.52", "F58": "Pb25 2.28, Pb16 2.54, Pb19 2.54", "F63": "Pb26 2.42, Pb24 2.44", "Pb12": "F45 2.37, F35 2.44, F46 2.49, F50 2.54, F53 2.55, F48 2.58", "Pb26": "F53 2.32, F63 2.42, F42 2.43, F28 2.47, F50 2.54", "Pb16": "F45 2.39, F47 2.47, F58 2.54, F33 2.54, F48 2.55, F57 2.61", "Pb19": "F60 2.29, F57 2.37, F69 2.42, F62 2.50, F67 2.51, F58 2.54"}, "gap_eV": {"r²SCAN+rVV10": 4.49, "HSE06-D3(BJ)": 5.12}, "dipole_e_Å": 0.52, "positions_Å": "Pb12 6.17 8.35 10.04; Pb16 4.12 4.87 10.03; Pb19 6.11 3.58 13.36; Pb26 6.07 10.81 13.14; F45 4.17 7.19 10.60; F50 6.45 8.37 12.56; F58 3.92 4.55 12.54; F63 3.94 10.31 12.09"}, {"state": "PbF(acac)", "formula": "PbC₅H₇O₂F", "bonded_neighbours_Å": {"Pb1": "F2 2.06, O9 2.25, O3 2.25"}, "bader_charges_e": {"Pb1": 1.39, "F2": -0.74, "O3": -1.23, "O9": -1.23}, "homo_lumo_gap_eV": {"r²SCAN+rVV10": 3.82, "HSE06-D3(BJ)": 4.62}, "positions_Å": "Pb1 6.93 11.61 7.75; F2 7.37 11.17 9.71; O3 6.68 9.41 7.34; C4 7.60 8.53 7.38; C5 7.12 7.12 7.43; C6 8.98 8.78 7.36; C7 9.63 10.02 7.25; C8 11.12 10.05 7.17; O9 9.06 11.16 7.19; H10 6.42 6.94 6.61; H11 6.55 6.98 8.36; H12 7.93 6.39 7.39; H13 9.62 7.91 7.40; H14 11.42 10.61 6.28; H15 11.57 9.06 7.16; H16 11.50 10.61 8.03"}, {"state": "PbF₂", "formula": "PbF₂", "bonded_neighbours_Å": {"Pb1": "F2 2.04, F3 2.04"}, "bader_charges_e": {"Pb1": 1.42, "F3": -0.71}}, {"state": "Sn(acac)₂", "formula": "SnC₁₀H₁₄O₄", "bonded_neighbours_Å": {"Sn1": "O8 2.15, O22 2.15, O2 2.26, O16 2.26"}, "bader_charges_e": {"Sn1": 1.45, "O22": -1.25}}, {"state": "SnF(acac)", "formula": "SnC₅H₇O₂F", "bonded_neighbours_Å": {"Sn1": "F2 1.96, O9 2.13, O3 2.13"}, "bader_charges_e": {"Sn1": 1.44, "F2": -0.76, "O9": -1.25}}]}, "notes_on_the_results": {"doubts": ["With a first anionic ligand this site rebuilds locally, which in three cases gained only 0.1 to 0.2 eV in r²SCAN+rVV10. The other methods probably differ mostly over that, and not over the exchange. The vacancy rebuilds likewise.", "Against the bulk crystal the vacancy costs 0.27 eV in r²SCAN+rVV10 but 0.74 in HSE06-D3(BJ), so its form may be peculiar to the former."]}, "run_times": ["r²SCAN+rVV10 relaxation in our DFT code, with the learned potential PET-MAD choosing the steps, 14 runs (78 to 94 atoms): 27 to 142 s each on 16 vCPUs (AMD EPYC, Intel Xeon).", "r²SCAN+rVV10 single point in our DFT code, with a search for lower electronic states, 14 runs (78 to 94 atoms): 44 to 153 s each on 16 vCPUs (AMD EPYC, Intel Xeon).", "search for low forms with the learned potential PET-MAD and D3(BJ), 5 runs (78 to 94 atoms): 880 to 4,477 s each on 16 vCPUs (AMD EPYC, Intel Xeon).", "search for low forms with the learned potential PET-MAD and D3(BJ) (81 atoms): 1,565 s on 32 vCPUs (AMD EPYC).", "rev-vdW-DF2 single point in our DFT code, with a search for lower electronic states, 4 runs (78 to 94 atoms): 28 to 56 s each on 16 vCPUs (AMD EPYC, Intel Xeon).", "RPBE single point in our DFT code, with a search for lower electronic states, 4 runs (78 to 94 atoms): 20 to 96 s each on 16 vCPUs (AMD EPYC, Intel Xeon, Intel Xeon 6975P-C).", "HSE06-D3(BJ) single point in our DFT code, with a search for lower electronic states (81 atoms): 15 s on one H200.", "ωB97M-V single point in our DFT code, with a search for lower electronic states (81 atoms): 24 s on one H200.", "HSE06-D3(BJ) single point in our DFT code, with a search for lower electronic states (94 atoms): 16 s on one H100.", "ωB97M-V single point in our DFT code, with a search for lower electronic states (94 atoms): 43 s on one H100.", "search for a molecule's low forms with the learned potential OrbMol-v2, 6 runs (2 to 29 atoms): 13 to 932 s each on 8 vCPUs (AMD EPYC).", "r²SCAN+rVV10 relaxation of a molecule in our DFT code, with the learned potential OrbMol-v2 choosing the steps, 6 runs (2 to 29 atoms): 12 to 823 s each on 16 vCPUs (AMD EPYC, Intel Xeon).", "r²SCAN+rVV10 single point of a molecule in our DFT code, with a search for lower electronic states, 4 runs (2 to 16 atoms): 32 to 53 s each on 8 vCPUs (AMD EPYC).", "rev-vdW-DF2 single point of a molecule in our DFT code, with a search for lower electronic states, 4 runs (2 to 16 atoms): 18 to 34 s each on 8 vCPUs (AMD EPYC).", "RPBE single point of a molecule in our DFT code, with a search for lower electronic states, 4 runs (2 to 16 atoms): 9 to 20 s each on 8 vCPUs (AMD EPYC).", "HSE06-D3(BJ) single point of a molecule in our DFT code, with a search for lower electronic states, 3 runs (15 to 29 atoms): 13 to 19 s each on one H200.", "ωB97M-V single point of a molecule in our DFT code, with a search for lower electronic states, 3 runs (15 to 29 atoms): 21 to 29 s each on one H200.", "HSE06-D3(BJ) single point of a molecule in our DFT code, with a search for lower electronic states, 2 runs (2 to 3 atoms): 19 to 27 s each on 8 vCPUs (AMD EPYC).", "ωB97M-V single point of a molecule in our DFT code, with a search for lower electronic states, 2 runs (2 to 3 atoms): 59 to 66 s each on 8 vCPUs (AMD EPYC).", "HSE06-D3(BJ) single point in our DFT code, with a search for lower electronic states, 2 runs (78 atoms): 215 to 240 s each on 16 vCPUs (AMD EPYC, Intel Xeon).", "ωB97M-V single point in our DFT code, with a search for lower electronic states, 2 runs (78 atoms): 527 to 696 s each on 16 vCPUs (AMD EPYC).", "r²SCAN+rVV10 single point of a molecule in our DFT code, with a search for lower electronic states, 2 runs (16 to 29 atoms): 47 to 96 s each on 16 vCPUs (AMD EPYC).", "rev-vdW-DF2 single point of a molecule in our DFT code, with a search for lower electronic states, 2 runs (16 to 29 atoms): 32 to 47 s each on 16 vCPUs (AMD EPYC).", "RPBE single point of a molecule in our DFT code, with a search for lower electronic states, 2 runs (16 to 29 atoms): 17 to 19 s each on 16 vCPUs (AMD EPYC).", "HSE06-D3(BJ) single point of a molecule in our DFT code, with a search for lower electronic states (16 atoms): 18 s on one H100.", "ωB97M-V single point of a molecule in our DFT code, with a search for lower electronic states (16 atoms): 27 s on one H100.", "r²SCAN+rVV10 single point of the bulk crystal in our DFT code, with a search for lower electronic states (3 atoms): 4 s on 16 vCPUs (AMD EPYC).", "rev-vdW-DF2 single point of the bulk crystal in our DFT code, with a search for lower electronic states (3 atoms): 3 s on 16 vCPUs (AMD EPYC).", "RPBE single point of the bulk crystal in our DFT code, with a search for lower electronic states (3 atoms): 3 s on 16 vCPUs (AMD EPYC).", "HSE06-D3(BJ) single point of the bulk crystal in our DFT code, with a search for lower electronic states (3 atoms): 36 s on 16 vCPUs (AMD EPYC).", "ωB97M-V single point of the bulk crystal in our DFT code, with a search for lower electronic states (3 atoms): 15 s on one H200."]}